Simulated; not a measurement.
{"formula": "KGaAl2I8", "space_group": "P-3", "property": "electric field gradients and quadrupole couplings", "method": {"name": "r²SCAN+rVV10", "program": "dft", "known_error": "In our tests on 74 crystals, 83 quadrupole couplings of various elements lay typically 10% from the measured ones, and within 25% four times in five, though small ones can be far off."}, "notes": ["The gradients are for atoms at rest. Vzz is the tensor's principal value of largest size. A coupling is the size of eQVzz/h, for the isotope's tabulated quadrupole moment Q (Stone, IAEA, INDC(NDS)-0833, 2021). A site's number counts its element's sites in the structure's order.", "Spin–orbit coupling is left out, which can move the gradients at and beside I. In our tests it moved some heavy elements' by next to nothing, and Bi's in Bi₂Se₃ by over half.", "The remaining notes are on the crystal's structure and ground state.", "The gap of a halide in r²SCAN+rVV10 is typically 25 to 35% too narrow, by our tests."], "values": {"sites": {"K": {"Vzz_1e21_V_per_m2": 0.046, "asymmetry": 0.0, "isotope": "39K", "quadrupole_coupling_size_MHz": 0.068, "highest_NQR_line_MHz": 0.034}, "Ga": {"Vzz_1e21_V_per_m2": -0.52, "asymmetry": 0.0, "isotope": "69Ga", "quadrupole_coupling_size_MHz": 2.15, "highest_NQR_line_MHz": 1.08}, "Al": {"Vzz_1e21_V_per_m2": -0.174, "asymmetry": 0.0, "isotope": "27Al", "quadrupole_coupling_size_MHz": 0.617, "highest_NQR_line_MHz": 0.185}, "I1": {"Vzz_1e21_V_per_m2": 42.4, "asymmetry": 0.0, "Vzz_axis": "along c (towards a neighbouring Al)", "isotope": "127I", "quadrupole_coupling_size_MHz": 705, "highest_NQR_line_MHz": 211}, "I2": {"Vzz_1e21_V_per_m2": 42.4, "asymmetry": 0.15, "Vzz_axis": "towards a neighbouring Al", "isotope": "127I", "quadrupole_coupling_size_MHz": 705, "highest_NQR_line_MHz": 210}}}, "structure": {"cell": {"a": 7.322, "c": 10.727}, "sites": [["K", "1a", 0, 0, 0], ["Ga", "1b", 0, 0, 0.5], ["Al", "2d", "1/3", "2/3", 0.239], ["I", "2d", "1/3", "2/3", 0.0026], ["I", "6g", -0.0038, 0.3423, 0.3133]], "relaxed_in": "r²SCAN+rVV10", "starting_structure": "a calculated one from the Alexandria database"}, "ground_state": {"method": "r²SCAN+rVV10", "program": "dft", "energy_above_hull_meV_per_atom": 30, "magnetic_order": "none"}, "notes_on_the_results": {"notes": ["By Löwdin's projections, I1's p orbital along the axis of Vzz holds 1.54 electrons, and the two across it 1.90 each on average; I2's p orbital along the axis of Vzz holds 1.52 electrons, and the two across it 1.86 each on average. These counts move charge from anions to cations, so they compare only between sites with like neighbours, and to about 0.03 electron. In our tests such counts followed large changes of a gradient, but not always those of about 10%."]}, "run_times": {"this_property": ["r²SCAN+rVV10 single point with electric field gradients (12 atoms, 81 k-points): 38 s on 4 vCPUs (Intel Xeon).", "r²SCAN+rVV10 single point (12 atoms, 81 k-points): 46 s on 4 vCPUs (Intel Xeon).", "Together these used 5.6 vCPU-minutes."]}}